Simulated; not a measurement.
{"formula": "MgSnP2", "space_group": "I-42d", "property": "point defect", "of": {"defect": "Mg vacancy"}, "method": {"name": "r²SCAN supercell at one k-point, searched from several starting structures in PBEsol, corrected for its size, and set against HSE06's band edges", "program": "VASP 6.6.1, with our DFT code for the band edges and the permittivity, and pydefect 0.10.1 for the correction", "known_error": "This sort of defect wasn't checked systematically, but donors' levels deeper than 0.1 eV were 0.4 eV from measured ones on average, and anion vacancies' 0.6 eV; formation energies were 0.5 eV off for Schottky and Frenkel pairs, nearly all in halides, and a like calculation of neutral oxygen vacancies was 0.8 eV off."}, "notes": ["Charges from +4 to −2 were calculated, in a supercell of 48 atoms whose images lie 11.0 Å apart. There, at one mean-value k-point, away from Γ, VASP relaxed 42 defect structures with PBEsol, and then, with r²SCAN, the best at each charge that the defect held. A relaxation stops, often at its first step in the second functional, once it is predicted to gain under 4 meV more in the first or 8 meV in the second, and that gain is counted. One that runs out of steps may have up to 50 meV left. The size correction (after Kumagai and Oba) uses a static permittivity of 10.4 to 11.1 by axis.", "At a charge of 0 or above, the vacancy's holes can bond the anions around it in many ways. So further starting structures brought those anions together, or moved one towards the empty site. The most promising new structures, if any, were also relaxed in r²SCAN, and count where it finds them clearly lower. A still lower one isn't ruled out.", "The remaining notes are on the crystal's structure and ground state.", "The gap in r²SCAN is typically 20 to 30% too narrow, by our tests."], "caution": "Some of these results are doubtful; see the notes after them.", "structure": {"cell": {"a": 5.901, "c": 11.496}, "sites": [["Mg", "4a", 0, 0, 0], ["Sn", "4b", 0, 0, 0.5], ["P", "8d", 0.2537, 0.25, 0.125]], "relaxed_in": "r²SCAN", "starting_structure": "a calculated one from the Materials Project"}, "values": {"host_band_gap_eV": 2.09, "stable_charges": [1, 0, -2], "further_charges_may_be_stable": true, "transition_levels": [{"charges": "+1/0", "above_valence_band_eV": 0.87, "below_conduction_band_eV": 1.23}, {"charges": "0/-2", "above_valence_band_eV": 0.99, "below_conduction_band_eV": 1.11}], "formation_energy_with_fermi_level_at_valence_band_top_eV": {"+1": 1.94, "0": 2.8, "-2": 4.78}, "formation_energy_with_fermi_level_in_mid_gap_eV": 2.68, "growth_for_these_energies": {"favours_the_defect": "most", "chemical_potentials_from_elements_at_0_K_eV": {"Mg": -1.32}, "in_equilibrium_with": ["elemental Sn", "solid MgP₄ from the Materials Project"]}, "opposite_growth": {"chemical_potentials_from_elements_at_0_K_eV": {"Mg": -1.23}, "in_equilibrium_with": ["elemental Sn", "solid Mg₃P₂ from the Materials Project"], "adds_to_formation_energy_eV": 0.1}, "unpaired_electrons": {"+1": 1, "0": 0, "-2": 0}}, "ground_state": {"method": "r²SCAN", "program": "our DFT code", "energy_above_hull_meV_per_atom": 0, "magnetic_order": "none"}, "notes_on_the_results": {"notes": ["Aligned by the mean electrostatic potential, HSE06's valence-band top lies 0.27 eV below r²SCAN's, and its conduction-band bottom 0.06 eV above r²SCAN's, whose gap is 1.76 eV with the supercell's settings. These values leave out spin–orbit coupling, which hardly changes the ground state's gap. Unless it is said below, a deep level stays put while those edges move, so its depth changes by that edge's shift.", "The level (0/−2) takes more than one electron at once, but there the charge −1 lies 0.05 eV higher with its hole self-trapped (and its self-interaction taken out), so near that a negative U isn't shown.", "At a charge of −2, its 4 nearest P (at first 2.55 Å away) move about 0.2 Å inwards. At a charge of 0, one P atom nearby moves 2.6 Å, into the empty site, and then has 3 P at 2.26 to 2.30 Å. At a charge of +1, with one unpaired electron and 59% of the atoms' spin on two Sn and one P, one P atom nearby moves 2.6 Å, into the empty site, and then has 3 P at 2.26 to 2.32 Å.", "The following capture's numbers are only for information, and aren't settled, since one of its two states is never stable. At a charge of −1 the defect can capture an electron from the conduction-band bottom, which frees 1.16 eV. The atoms then move, by 2.9 amu^½ Å in mass-weighted distance, and give 0.29 eV to phonons, so the emission peaks at 0.87 eV. Of that relaxation, 0.06 eV is the correction for the cell's size, mostly for the ions' polarisation beyond it. The motion and its forces are only those within the cell. By the forces that set off that motion, the phonons' mean energy is 22 meV, and so the Huang–Rhys factor is 13. That makes the band 0.19 eV wide at half its height in the cold, and 0.30 eV at 300 K. The two states' parabolas cross 0.65 eV up, which is the classical barrier to capture without light. Any error in HSE06's gap passes into these energies. This capture is at the level (−1/−2), 0.94 eV above the valence-band top and 1.16 eV below the conduction-band bottom. That isn't among the levels above, since the state at a charge of −1 misses being stable by 0.05 eV where it comes nearest. In that state the hole traps itself. 50% of its orbital is on one P, with 8% on another P nearby. The first P's 2 bonds to Sn, of 2.50 Å, lengthen by 0.03 Å, and its bond to Mg, of 2.54 Å, lengthens by 0.03 Å. The P moves 0.29 Å relative to those neighbours.", "These further numbers aren't settled. A state at a charge of +2 isn't counted, since this method can't put a further, loosely held hole on the same footing as the trapped first one. If it is counted, then by r²SCAN's own states, at +4, +3, +2, +1, 0, −1 and −2, without the trapped one, (+2/+1) lies 0.68 eV above the valence-band top.", "With the Fermi level at the valence-band top, Sn on Mg's site and a distant vacancy of Sn together cost 2.1 eV less, so there this vacancy may turn into such a pair.", "With the Fermi level at the valence-band top, the formation energy is 3.84 eV at a charge of −1. By these runs that charge is never stable.", "At a charge of 0 and +1 it has in effect become P on Mg's site beside a vacancy of P. No barrier to that change was calculated, so a plain vacancy may persist, with other levels. Only the nearest neighbours are listed, so longer bonds may be left out."]}, "run_times": {"this_property": ["Our DFT code, r²SCAN single point (8 atoms, 75 k-points): 9 s on 4 vCPUs (Intel Xeon Platinum 8488C).", "Our DFT code, HSE06 single point with band energies (8 atoms, 75 k-points, bands at 3 k-points): 26 s on 16 vCPUs (AMD EPYC).", "Our DFT code, r²SCAN single point with band energies (8 atoms, 5×5×5 k-mesh, bands at 4 k-points): 4 s on 4 vCPUs (AMD EPYC 9R45).", "Our DFT code, r²SCAN DFPT Γ-point phonons, permittivity and Born charges with their ground state (8 atoms, 75 k-points, 7×7×7 k-mesh for the density and further k-points of its own for the field's response): 73 s on 4 vCPUs (Intel Xeon 6975P-C).", "pydefect, finite-size charge corrections, 45 runs: 2 to 3 s each on 4 vCPUs, summing to 91 s.", "Its runs, timed or not, include those on the perfect crystal, and any on an element, but not those behind its hull of competing phases."]}}